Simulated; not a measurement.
{"formula": "Co3Se4", "space_group": "C2/m", "property": "plasma frequency and Fermi velocity", "method": {"name": "r²SCAN", "program": "The DFT code and BoltzTraP2 26.3.1", "known_error": "In our tests on 28 metals, its plasma frequencies missed the measured ones by 13% in the median and were mostly too high, most of all in the magnets Fe and FeSn, at 1.7 and 2.6 times the measured."}, "notes": ["BoltzTraP2 interpolated the bands from 3524 irreducible k-points. The sums over the Fermi surface are at 300 K, without spin–orbit coupling, averaged over magnetic domains. The plasma frequency is Drude's, unscreened. All electrons are taken to have one mean free path λ, which isn't calculated. Correlations that make electrons heavier are left out.", "These are the figures of the magnetic order that is given, and can change much with that order.", "The remaining notes are on the crystal's structure and ground state.", "A real form can lie above another if it is made at high pressure or temperature. DFT can also misrank two forms, as r²SCAN puts rutile above anatase, and hcp Co above bcc.", "r²SCAN can give a metal moments that are too large, or that the real one lacks, and can choose the wrong order."], "caution": "Some of these results are doubtful; see the notes after them.", "structure": {"cell": {"a": 12.323, "b": 3.57, "c": 6.181, "beta": 119.66}, "sites": [["Co", "2a", 0, 0, 0], ["Co", "4i", 0.2544, 0, 0.2438], ["Se", "4i", 0.1337, 0, 0.8035], ["Se", "4i", 0.3633, 0, 0.6968]], "relaxed_in": "r²SCAN", "starting_structure": "a measured one from the Crystallography Open Database"}, "values": {"plasma_frequency_eV": 0.72, "rms_fermi_velocity_1e5_m_per_s": 2.03, "resistivity_times_mean_free_path_1e-16_ohm_m2": 215, "lowest_plasma_frequency_eV": 0.54, "highest_plasma_frequency_eV": 0.9, "resistivity_times_mean_free_path_along_best_axis_1e-16_ohm_m2": 145, "resistivity_times_mean_free_path_along_worst_axis_1e-16_ohm_m2": 346}, "ground_state": {"method": "r²SCAN", "program": "dft", "energy_above_hull_meV_per_atom": 36, "magnetic_order": "antiferromagnetic"}, "notes_on_the_results": {"notes": ["The plasma frequency is 0.90 eV at 13° from the normal to the ab plane, 0.67 at 13° from a and 0.54 along b, with a root mean square of 0.72. On their own k-mesh, these sums have 0.081 states per eV and atom at the Fermi level.", "The resistivity times λ is 145 × 10⁻¹⁶ Ω m² at 13° from c, 241 at 13° from the normal to the bc plane and 346 along b, with a harmonic mean of 215.", "In this method it has few carriers, whose number rests on a slight overlap of the bands, so these figures are only rough.", "The remaining notes are on the crystal's structure and ground state.", "The crystal lies 36 meV per atom above another structure of this formula, one from the Materials Project in space group Fd-3m.", "The ground state's bands, in r²SCAN, touch or overlap only slightly, and that functional can close a real gap."]}, "run_times": {"this_property": ["r²SCAN single point with band energies, 15 runs (14 atoms, 384 k-points, spin-polarised): from 61 s (bands at 442 k-points) to 1.8 min (bands at 503 k-points) on 16 vCPUs (AMD EPYC), summing to 21 min.", "BoltzTraP2, band interpolation and Boltzmann transport, 3 runs (14 atoms, 10 bands): from 3 s (170 irreducible k-points) to 13 s (1,234 irreducible k-points) on 4 vCPUs (AMD EPYC), summing to 20 s.", "BoltzTraP2, band interpolation and Boltzmann transport (14 atoms, 10 bands, 3,524 irreducible k-points): 28 s on 32 vCPUs (AMD EPYC).", "Together these used 5.9 vCPU-hours."]}}